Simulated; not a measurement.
{"formula": "La3Os2O10", "space_group": "C2/m", "property": "surface energy and band edges", "of": {"face": "(0 0 1)", "terminations": ["Os, with 2 O at 0.22 Å, O at 0.65 Å, O at 1.87 Å, 2 La at 2.05 Å, O at 2.19 Å, O at 3.38 Å, 2 O at 3.84 Å, Os at 4.06 Å and O at 4.54 Å beneath it as cut", "O, with La at 0.69 Å beneath it as cut"]}, "method": {"name": "r²SCAN on a slab, with HSE06 for the band edges that are marked so", "program": "dft", "known_error": "Magnets with a gap are untested, and on ten faces of other crystals ionisation energies were on average 0.8 eV too low in r²SCAN and 0.4 eV off in HSE06, and up to 1.7 and 1.1 too low."}, "notes": ["The slab was started in the crystal's magnetic order, and no other was tried at the face.", "The band edges given are the crystal's own.", "The surface stress is rough: in our test on one face of a metal, it went from 0.8 to 1.9 N/m with the mesh and the thickness.", "The moments are sizes, for each element's outermost atoms, however deep those lie. Each is within a sphere whose radius is about 0.4 of its atom's shortest bond, so a change in that bond at the face changes the value by that alone.", "The cut breaks 15.9 La–O (2.42 to 3.15 Å), 6.3 Os–O (1.96 to 2.00 Å) and 3.2 Os–Os (2.44 Å) bonds per nm², for the two new faces together.", "The slab's two sides differ, so its energy and stress are their means, and any pair of numbers is in the order of the terminations.", "The slab's atoms weren't shaken in DFT, so any distortion that orders the orbitals at the face may have been missed. In our tests with a U on six faces whose ions have a choice of orbitals, shaking lowered two surface energies, by 12 and 23%.", "The slab is bare and stoichiometric. A learned potential (PET-OMat) chose its cut and starting positions, from which r²SCAN relaxed it, with its middle held. A reconstruction may have been missed.", "The values leave out spin–orbit coupling.", "The remaining notes are on the crystal's structure and ground state.", "The magnetic orders were compared without spin–orbit coupling, which is strong on Os, and can change which is lowest.", "r²SCAN can choose the wrong magnetic order, or give one to a crystal that really has none."], "caution": "Some of these results are doubtful; see the notes after them.", "structure": {"cell": {"a": 7.908, "b": 7.972, "c": 6.967, "beta": 115.77}, "sites": [["La", "2a", 0, 0, 0], ["La", "4h", 0, 0.2576, 0.5], ["Os", "4i", 0.3674, 0, 0.8232], ["O", "4i", 0.0974, 0, 0.7174], ["O", "4i", 0.3255, 0, 0.5258], ["O", "4i", 0.3587, 0, 0.1033], ["O", "8j", 0.1383, 0.263, 0.2113]], "relaxed_in": "r²SCAN", "starting_structure": "a measured one from the Crystallography Open Database", "slab": {"atoms": 90, "thickness_A": 18.8, "surface_cell": {"a": 5.62, "b": 11.23, "gamma": 90.5}}}, "values": {"mean_surface_energy_J_per_m2": 1.11, "ionisation_energy_eV": [6.29, 3.76], "electron_affinity_eV": [5.99, 3.46], "ionisation_energy_hse06_eV": [7.04, 4.87], "electron_affinity_hse06_eV": [5.83, 3.66], "work_function_eV": [6.19, 3.66], "mean_tensile_surface_stress_averaged_over_directions_N_per_m": -0.7, "outer_atoms_move_out_from_slab_middle_A": [{"Os": {"least": -0.21, "greatest": -0.04}}, {"O": -0.22}], "moment_within_spheres_of_topmost_atoms_μB": [{"Os": 0.14}, {"Os": 0.65}], "their_moment_within_spheres_in_the_crystal_μB": [{"Os": 0.27}, {"Os": 0.67}]}, "ground_state": {"method": "r²SCAN", "program": "dft", "energy_above_hull_meV_per_atom": 0, "magnetic_order": "antiferromagnetic"}, "notes_on_the_results": {"notes": ["Relaxing moves O atoms by up to 2.1 Å, so the values are of a face that has rearranged, and may no longer end as it was cut.", "The slab has no gap. That may be because its faces have states of their own or charge passes between them, but also because its d or f electrons have filled other orbitals than in the crystal, so all its values are doubtful.", "HSE06 was run on a mesh that is coarse for a slab with no gap, so its band edges are less sure.", "The surface stress isn't converged with thickness: a thinner slab gives -0.4 N/m.", "The remaining notes are on the crystal's structure and ground state.", "In its magnetic order, a distortion shifts atoms by up to 0.03 Å, which is averaged out in the structure that is given.", "Without a U, the gap in r²SCAN of a compound with moments on an open d shell can be several times too narrow."]}, "run_times": {"this_property": ["The learned potential PET-OMat, first guess at the structure, which DFT may not use (30 atoms): 15 s on 4 vCPUs (AMD EPYC).", "The learned potential PET-OMat, screening and relaxations of candidate slabs, 4 runs: from 2.1 min (at most 96 atoms, 1 face) to 8.5 min (at most 96 atoms, 8 faces) on 16 vCPUs (AMD EPYC), summing to 21 min.", "r²SCAN single point, 28 runs (spin-polarised): from 26 s (30 atoms, 12 k-points, cell with vacuum) to 15 min (90 atoms, 30 k-points, cell with vacuum) on 16 vCPUs (AMD EPYC), summing to 2.4 h.", "r²SCAN single point, 7 runs (spin-polarised): from 4.9 min (60 atoms, 350 k-points) to 25 min (150 atoms, 30 k-points, cell with vacuum) on 32 vCPUs (AMD EPYC), summing to 1.7 h.", "r²SCAN relaxation in a fixed cell, 12 runs (spin-polarised, cell with vacuum): from 73 s (30 atoms, 16 k-points, 7 steps) to 27 min (150 atoms, 6 k-points, 15 steps) on 16 vCPUs (AMD EPYC), summing to 1.8 h.", "r²SCAN relaxation in a fixed cell, 3 runs (spin-polarised, cell with vacuum): from 7.7 min (120 atoms, 21 k-points, 7 steps) to 20 min (150 atoms, 16 k-points, 11 steps) on 32 vCPUs (AMD EPYC), summing to 46 min.", "r²SCAN single point with band energies, 3 runs (spin-polarised, cell with vacuum): from 12 min (120 atoms, 50 k-points, bands at 22 k-points) to 23 min (150 atoms, 30 k-points, bands at 14 k-points) on 32 vCPUs (AMD EPYC), summing to 56 min.", "r²SCAN single point with band energies, 2 runs (30 atoms, bands at 1 k-point, spin-polarised): 15 s (18 k-points) and 33 s (60 k-points) on 16 vCPUs (AMD EPYC).", "HSE06 single point with band energies (30 atoms, 18 k-points, bands at 5 k-points, spin-polarised): 93 s on 16 vCPUs (AMD EPYC).", "HSE06 single point, 5 runs (spin-polarised, cell with vacuum): from 3.7 min (30 atoms, 12 k-points) to 20 min (90 atoms, 4 k-points) on 16 vCPUs (AMD EPYC), summing to 59 min.", "Together these used 198 vCPU-hours.", "These runs were for 6 cuts of its faces together."]}}